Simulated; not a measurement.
{"formula": "CaCuSb", "space_group": "P6_3/mmc", "property": "point defect", "of": {"defect": "Ca on Cu's site"}, "method": {"name": "r²SCAN supercell at one k-point, searched from several starting structures in PBEsol, corrected for its size, and set against HSE06's band edges", "program": "VASP 6.6.1, with our DFT code for the band edges and the permittivity, and pydefect 0.10.1 for the correction", "known_error": "This sort of defect wasn't checked systematically, but donors' levels deeper than 0.1 eV were 0.4 eV from measured ones on average, and anion vacancies' 0.6 eV; formation energies were 0.5 eV off for Schottky and Frenkel pairs, nearly all in halides, and a like calculation of neutral oxygen vacancies was 0.8 eV off; those tests had no host whose gap r²SCAN closes."}, "notes": ["Charges from +1 to −1 were calculated, in a supercell of 48 atoms whose images lie 11.3 Å apart. There, at one mean-value k-point, away from Γ, VASP relaxed eight defect structures with PBEsol, and then, with r²SCAN, the best at each charge that the defect held. A relaxation stops, often at its first step in the second functional, once it is predicted to gain under 4 meV more in the first or 8 meV in the second, and that gain is counted. One that runs out of steps may have up to 50 meV left. The size correction (after Kumagai and Oba) uses a static permittivity of 18 to 24 by axis, from our DFT code's perturbation theory with r²SCAN. That functional gives this crystal next to no gap, so the permittivity is a rough one, from a coarse k-mesh that avoids the points of high symmetry, and with the response to a field in HSE06."], "caution": "Some of these results are doubtful; see the notes after them.", "structure": {"cell": {"a": 4.432, "c": 8.241}, "sites": [["Ca", "2a", 0, 0, 0], ["Cu", "2c", "1/3", "2/3", 0.25], ["Sb", "2d", "1/3", "2/3", 0.75]], "relaxed_in": "r²SCAN", "starting_structure": "a measured one from the Crystallography Open Database"}, "values": {"host_band_gap_eV": 0.29, "stable_charges": [1, 0], "transition_levels": [{"charges": "+1/0", "above_valence_band_eV": 0.28, "below_conduction_band_eV": 0.01, "kind": "shallow donor"}], "formation_energy_with_fermi_level_at_valence_band_top_eV": {"+1": 2.51, "0": 2.79}, "formation_energy_with_fermi_level_in_mid_gap_eV": 2.65, "growth_for_these_energies": {"favours_the_defect": "most", "chemical_potentials_from_elements_at_0_K_eV": {"Ca": -1.39, "Cu": 0.0}, "in_equilibrium_with": ["elemental Cu", "solid Ca₁₆Sb₁₁ from Alexandria"]}, "opposite_growth": {"chemical_potentials_from_elements_at_0_K_eV": {"Ca": -2.37, "Cu": 0.0}, "in_equilibrium_with": ["elemental Cu", "elemental Sb"], "adds_to_formation_energy_eV": 0.98}}, "ground_state": {"method": "r²SCAN", "program": "our DFT code", "energy_above_hull_meV_per_atom": 0, "magnetic_order": "none"}, "notes_on_the_results": {"notes": ["Aligned by the mean electrostatic potential, HSE06's valence-band top lies 0.22 eV below r²SCAN's, and its conduction-band bottom 0.09 eV above r²SCAN's, whose bands overlap by 0.01 eV with the supercell's settings. Since its bands meet or nearly do, r²SCAN's edges needn't be the same states as HSE06's, so whatever rests on them is rough. Spin–orbit coupling is left out, and may narrow that gap by up to a few tenths of an eV. Unless it is said below, a deep level stays put while those edges move, so its depth changes by that edge's shift.", "The level (+1/0) is shallow: no deeper state of its electron was found by a search that began in PBEsol, and a hydrogen-like model with a calculated band mass of 0.32 free-electron masses binds it by roughly 0.012 eV.", "At a charge of +1, it has 4 Sb at 2.87 to 3.09 Å and 3 Ca at 3.17 to 3.20 Å, where Cu had 3 Sb at 2.56 Å and 3 Ca at 3.29 Å, and lies 0.9 Å off the site.", "At a charge of −1 the extra electrons spread widely from each of the search's usual starting structures that settled in PBEsol, whose conduction band lies too low. So four distorted starting structures were relaxed again at a k-point where that band lies 0.10 eV higher. None gave a settled structure with those electrons localised in the gap. A DX centre isn't ruled out.", "With so narrow a gap in r²SCAN the bands are far from parabolic, so the band mass is rough, and so is a shallow level's depth. Only the nearest neighbours are listed, so longer bonds may be left out.", "The remaining notes are on the crystal's structure and ground state.", "The ground state's bands, in r²SCAN, touch or overlap only slightly, and that functional can close a real gap.", "Spin–orbit coupling takes the ground state's density of states at the Fermi level from 0.02 to 0.06 per eV per atom."]}, "run_times": {"this_property": ["Our DFT code, r²SCAN single point (6 atoms, 75 k-points): 5 s on 4 vCPUs (AMD EPYC).", "Our DFT code, HSE06 single point with band energies (6 atoms, 144 k-points, bands at 1 k-point): 30 s on 16 vCPUs (AMD EPYC).", "Our DFT code, r²SCAN single point with band energies (6 atoms, 196 k-points, bands at 4 k-points): 7 s on 4 vCPUs (AMD EPYC).", "Our DFT code, r²SCAN DFPT permittivity and Born charges with their ground state, stopped by an error (6 atoms, 75 k-points): 73 s on 16 vCPUs (AMD EPYC).", "Our DFT code, HSE06 DFPT permittivity and Born charges with their ground state (6 atoms, 75 k-points): 12 min on 16 vCPUs (AMD EPYC).", "Our DFT code, r²SCAN DFPT Γ-point phonons with their ground state (6 atoms, 75 k-points): 8.6 min on 4 vCPUs (AMD EPYC).", "pydefect, finite-size charge corrections, 7 runs: 2 to 3 s each on 4 vCPUs (AMD EPYC), summing to 15 s.", "Its runs, timed or not, include those on the perfect crystal, and any on an element, but not those behind its hull of competing phases."]}}